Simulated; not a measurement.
{"formula": "CaAu4ZnIn2", "space_group": "R-3m", "property": "Mössbauer parameters", "of": {"nucleus": "197Au"}, "method": {"name": "r²SCAN", "program": "dft", "known_error": "Those of linear gold(I) were 11 to 38% too small, and those of square-planar gold(III) up to 1.9 mm/s off, most of all where the measured one is near zero."}, "notes": ["Spin–orbit coupling is left out, which can move the gradients at and beside Au and In. In our tests it moved some heavy elements' by next to nothing, and Bi's in Bi₂Se₃ by over half.", "The line was fitted to shifts from −1.47 to +2.45 mm/s, so one outside that range may be further off."], "caution": "Some of these results are doubtful; see the notes after them.", "values": {"sites": {"Au1": {"isomer_shift_mm_per_s": null, "quadrupole_splitting_mm_per_s": 0.54, "Vzz_1e21_V_per_m2": 5.09, "asymmetry": 0, "Vzz_axis": "along c (towards a neighbouring In)"}, "Au2": {"isomer_shift_mm_per_s": null, "quadrupole_splitting_mm_per_s": 1.39, "Vzz_1e21_V_per_m2": 13.1, "asymmetry": 0, "Vzz_axis": "along c (towards a neighbouring Zn)"}}}, "structure": {"cell": {"a": 4.62, "c": 26.588}, "sites": [["Ca", "3a", 0, 0, 0], ["Au", "6c", 0, 0, 0.1393], ["Au", "6c", 0, 0, 0.3959], ["Zn", "3b", 0, 0, 0.5], ["In", "6c", 0, 0, 0.2482]], "relaxed_in": "r²SCAN", "starting_structure": "a calculated one from the Alexandria database"}, "ground_state": {"method": "r²SCAN", "program": "dft", "energy_above_hull_meV_per_atom": 74, "magnetic_order": "none"}, "notes_on_the_results": {"notes": ["The parameters are for atoms at rest. Velocities are for the γ ray of 77.3 keV. The splitting has the sign of eQVzz, for the ground level's tabulated quadrupole moment Q of +547 mb (Stone, IAEA, INDC(NDS)-0833, 2021). A site's number counts its element's sites in the structure's order.", "At Au1 the isomer shift comes out as +1.85 mm/s.", "At Au1, a coarser mesh of k-points changes the quadrupole splitting by 0.05 mm/s.", "At Au2 the isomer shift comes out as +5.53 mm/s.", "By Löwdin's projections in the DFT code, Au1's d orbitals hold 9.73 electrons, and dxy + dx²−y² − (dxz + dyz)/2 − dz² is +0.01, with z along the axis of Vzz; Au2's d orbitals hold 9.70 electrons, and dxy + dx²−y² − (dxz + dyz)/2 − dz² is −0.05, with z along the axis of Vzz. These counts move charge from anions to cations, so they compare only between sites with like neighbours, and to about 0.03 electron. A positive imbalance makes Vzz more positive, but uneven p orbitals, which aren't counted, often outweigh it.", "The isomer shift is against a source in Pt, from the density at the nucleus by a straight line that is fitted to the measured shifts of 12 sites. It misses those by nearly a fifth of their range, so the shift isn't given as a value."]}, "run_times": {"this_property": ["r²SCAN single point with electric field gradients (8 atoms, 2,916 k-points): 69 s on 4 vCPUs (Intel Xeon).", "r²SCAN single point with electric field gradients on a coarser k-mesh as a check (8 atoms, 1,323 k-points): 29 s on 4 vCPUs (Intel Xeon).", "r²SCAN single point (8 atoms, 578 k-points): 29 s on 4 vCPUs (AMD EPYC).", "Together these used 8.5 vCPU-minutes."]}}